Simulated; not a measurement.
{"formula": "MgBeSn2As4", "space_group": "I-4", "property": "point defect", "of": {"defect": "Mg vacancy"}, "method": {"name": "DD-RSH-CAM supercell at one k-point, with the atoms held where r²SCAN+rVV10 left them after a search in PBEsol, and corrected for its size", "program": "VASP 6.6.1, with our DFT code for the band gap and the permittivities, our DFT code for the step to the valence-band top, and pydefect 0.10.1 for the correction", "known_error": "This sort of defect wasn't checked systematically, but donors' levels deeper than 0.1 eV were 0.4 eV from measured ones on average, and anion vacancies' 0.2 eV. Any check of this hybrid's levels against measurement, here or in the notes, used r²SCAN's step from the supercell's highest filled level to the valence-band top. None was repeated with the hybrid's own step, which is used here. That step is calculated in our DFT code, and is taken to be the same in VASP."}, "notes": ["Charges from +4 to −2 were calculated, in a supercell of 48 atoms whose images lie 10.9 Å apart. There, at one mean-value k-point, away from Γ, VASP relaxed 32 defect structures with PBEsol, and then, with r²SCAN+rVV10, the best at each charge that the defect held. A relaxation stops, often at its first step in the second functional, once it is predicted to gain under 4 meV more in the first or 8 meV in the second, and that gain is counted. One that runs out of steps may have up to 50 meV left. The size correction (after Kumagai and Oba) uses a static permittivity of 13.0 to 13.3 by axis.", "At a charge of 0 or above, the vacancy's holes can bond the anions around it in many ways. So further starting structures brought those anions together, or moved one towards the empty site. The most promising new structures, if any, were also relaxed in r²SCAN+rVV10, and count where it finds them clearly lower. A still lower one isn't ruled out.", "The remaining notes are on the crystal's structure and ground state.", "With spin–orbit coupling a gap in r²SCAN+rVV10 is usually too narrow, so it needn't be nearer the real one than the gap without."], "caution": "Some of these results are doubtful; see the notes after them.", "structure": {"cell": {"a": 5.787, "c": 11.729}, "sites": [["Mg", "2a", 0, 0, 0], ["Be", "2c", 0, 0.5, 0.25], ["Sn", "2b", 0, 0, 0.5], ["Sn", "2d", 0, 0.5, 0.75], ["As", "8g", 0.2217, 0.273, 0.1341]], "relaxed_in": "r²SCAN+rVV10", "starting_structure": "a calculated one from the Open Quantum Materials Database"}, "values": {"host_band_gap_eV": 1.34, "stable_charges": null, "transition_levels": [{"charges": "+2/+1", "above_valence_band_eV": null, "below_conduction_band_eV": null}, {"charges": "+1/0", "above_valence_band_eV": null, "below_conduction_band_eV": null}, {"charges": "0/-2", "above_valence_band_eV": 0.72, "below_conduction_band_eV": 0.62}]}, "ground_state": {"method": "r²SCAN+rVV10", "program": "our DFT code", "energy_above_hull_meV_per_atom": 23, "magnetic_order": "none"}, "notes_on_the_results": {"notes": ["VASP then ran DD-RSH-CAM on six of the defect's structures and on the perfect cell, with the atoms held. Those are the states that were stable in r²SCAN or might become so, and the hybrid hasn't tested any other charge. The valence-band top is the perfect cell's highest level, moved by DD-RSH-CAM's own step from its k-point to the true top, and the gap of 1.3 eV is DD-RSH-CAM's by our DFT code. These values leave out spin–orbit coupling, which narrows the ground state's gap by 0.10 eV. The step from the perfect cell's highest filled level to the valence-band top is 0.42 eV, by two DD-RSH-CAM runs in our DFT code on r²SCAN+rVV10's structures: the perfect supercell at its one k-point, and the crystal's own cell on a k-mesh. Having only one k-point shifts that level, usually downwards through the exact exchange, and counting the step from it cancels that error. DD-RSH-CAM's share of exact exchange falls from 100% at short range to 9% at long range, which is the inverse of the crystal's electronic permittivity, and is half way between at 0.4 Å.", "A hybrid can put a charge's structures and spins in another order than r²SCAN+rVV10 does, and tends to favour bonds between anions. So any other one that r²SCAN+rVV10 had relaxed was to be repeated too, if by r²SCAN+rVV10's differences of energy it would come within 0.2 eV of being stable in DD-RSH-CAM, within 0.5 eV at a charge that DD-RSH-CAM hadn't yet run, or within 0.8 eV where it has more such bonds than r²SCAN+rVV10's choice. None came so near.", "The level (0/−2) lies 0.72 eV above the valence-band top and 0.62 eV below the conduction-band bottom. It takes more than one electron at once, but there the charge −1 lies 0.09 eV higher, so near that a negative U isn't shown.", "At a charge of −2, its 4 nearest As (at first 2.57 Å away) move about 0.3 Å inwards. At a charge of 0, one As atom nearby moves 2.0 Å, into the empty site, and then has 3 As at 2.54 to 2.81 Å and 1 Sn at 3.07 Å. At a charge of +1, with one unpaired electron and 44% of the atoms' spin on two Sn, one As atom nearby moves 2.3 Å, into the empty site, and then has 3 As at 2.52 to 2.59 Å. At a charge of +2, one As atom nearby moves 2.5 Å, into the empty site, and then has 3 As at 2.50 to 2.53 Å.", "At a charge of 0, +1 and +2 it has in effect become As on Mg's site beside a vacancy of As. No barrier to that change was calculated, so a plain vacancy may persist, with other levels. Only the nearest neighbours are listed, so longer bonds may be left out.", "The charge +1 is stable by only 0.09 eV, which is within this method's error, so it may not be stable at all.", "Separate calculations, on this crystal or similar ones, suggest that, at a charge of +2, the vacancy may have a lower structure than this search found. So the values that this is estimated to change most aren't given, and others may be off by some tenths of an eV. The other values and notes are for the structures that were found, which may persist behind a barrier that wasn't calculated.", "The remaining notes are on the crystal's structure and ground state.", "At its size, the gap in r²SCAN+rVV10 is typically 20 to 40% too narrow, by our tests, and can be under half the real one."]}, "run_times": {"this_property": ["Our DFT code, r²SCAN DFPT permittivity and Born charges with their ground state (8 atoms, 128 k-points, 9×9×9 k-mesh for the density and further k-points of its own for the field's response): 2.8 min on 4 vCPUs (AMD EPYC 9R45).", "Our DFT code, RPA@r²SCAN dielectric matrix at one q-point with its ground state (8 atoms, 4 k-points, 819 empty bands, 150 eV screening cutoff): 15 s on 16 vCPUs (AMD EPYC).", "Our DFT code, DD-RSH-CAM single point (8 atoms, 75 k-points): 56 s on 16 vCPUs (AMD EPYC).", "Our DFT code, DD-RSH-CAM's screened stand-in single point with band energies (8 atoms, 75 k-points, bands at 2 k-points): 69 s on 16 vCPUs (AMD EPYC).", "Our DFT code, r²SCAN single point, 2 runs (8 atoms): 7 s (200 k-points) and 8 s (4×4×4 k-mesh) on 4 vCPUs.", "Our DFT code, r²SCAN single point with band energies, 2 runs (8 atoms, 128 k-points): 10 s (bands at 8 k-points) and 16 s (bands at 97 k-points) on 4 vCPUs.", "Our DFT code, HSE06 single point with band energies (8 atoms, 75 k-points, bands at 2 k-points): 49 s on 16 vCPUs (AMD EPYC).", "Our DFT code, r²SCAN single point with band energies (8 atoms, 5×5×5 k-mesh, bands at 4 k-points): 8 s on 4 vCPUs (Intel Xeon 6975P-C).", "Our DFT code, r²SCAN DFPT Γ-point phonons, permittivity and Born charges with their ground state (8 atoms, 128 k-points, 9×9×9 k-mesh for the density and further k-points of its own for the field's response): 9.2 min on 4 vCPUs (Intel Xeon Platinum 8259CL).", "pydefect, finite-size charge corrections, 37 runs: 2 to 3 s each on 4 vCPUs (AMD EPYC), summing to 92 s.", "Our DFT code, DD-RSH-CAM single point of the perfect supercell for the step to the valence-band top (48 atoms, 1 k-point): 36 s on 16 vCPUs (Intel Xeon).", "Our DFT code, DD-RSH-CAM single point with band edges for the step to the valence-band top (8 atoms, 125 k-points): 48 s on 16 vCPUs (Intel Xeon).", "Its runs, timed or not, include those on the perfect crystal, and the semilocal search for the defect's structures."]}}